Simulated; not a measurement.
{"formula": "Y2Cu2O2SeS", "space_group": "P4mm", "property": "phonon spectrum", "method": {"name": "harmonic phonons by finite displacements in r²SCAN", "program": "The DFT code for the forces and phonopy 4.13 for the interpolation, with our own scripts for the force constants and sums", "known_error": "In our tests of r²SCAN on insulators without moments, the highest optical frequency at Γ, without any longitudinal shift, was typically 1.3% from the measured one (91 crystals) and the entropy at 298 K 1.2% (62), with nine in ten within about 6 and 4%, but one soft polar mode was 30% too low."}, "notes": ["The force constants are from frozen waves at 8 distinct wavevectors, on a superlattice that is at least 10 Å across.", "The LO–TO splitting is from Born charges and ε∞ found by perturbation theory with r²SCAN.", "The optical frequencies at Γ are without the shift of the longitudinal modes.", "The sums over the modes are given whether or not the crystal survives to each temperature, and leave out anharmonicity and thermal expansion.", "An instability between the calculated wavevectors could be missed, as could a weak one to a uniform strain.", "The Debye temperature is that of a Debye spectrum with the same mean frequency, and can lie far from the usual one, which rests on the sound waves.", "The dispersion's lines are in the reciprocal axes of the conventional cell, and run from Γ up to the wave that doubles the primitive cell. A point with * is interpolated, which is least sure for the lowest branches, and can make a real mode imaginary. At ζ = 0 the longitudinal modes have their shift for that direction.", "The remaining notes are on the crystal's structure and ground state.", "r²SCAN puts Cu's and Ag's filled d levels too high, so such a compound's gap is typically 0.6 to 1.1 eV too narrow, and can close."], "structure": {"cell": {"a": 3.842, "c": 8.544}, "sites": [["Y", "1a", 0, 0, 0], ["Y", "1b", 0.5, 0.5, 0.2635], ["Cu", "2c", 0.5, 0, 0.6544], ["O", "2c", 0.5, 0, 0.1316], ["Se", "1a", 0, 0, 0.46], ["S", "1b", 0.5, 0.5, 0.8146]], "relaxed_in": "r²SCAN", "starting_structure": "a calculated one from the Open Quantum Materials Database"}, "values": {"has_imaginary_modes": false, "highest_frequency_cm-1": 612, "optical_frequencies_at_gamma_cm-1": [55, 55, 84, 84, 88, 105, 105, 107, 158, 158, 161, 209, 209, 238, 266, 361, 381, 381, 496, 540, 540], "highest_longitudinal_frequency_at_gamma_cm-1": 590, "frequencies_at_zone_boundary_cm-1": {"Z": [35, 35, 41, 41, 76, 84, 88, 88, 89, 104, 104, 157, 157, 181, 209, 209, 244, 279, 360, 381, 381, 540, 540, 590], "X": [58, 66, 68, 73, 81, 100, 115, 118, 122, 130, 137, 163, 167, 201, 244, 244, 259, 270, 394, 396, 468, 471, 535, 536], "R": [58, 66, 68, 76, 81, 99, 107, 114, 116, 131, 137, 165, 167, 201, 243, 248, 259, 267, 393, 395, 468, 471, 537, 538], "A": [61, 63, 63, 83, 84, 108, 146, 146, 162, 162, 162, 162, 179, 255, 255, 266, 272, 272, 339, 343, 357, 357, 611, 611], "M": [61, 62, 62, 82, 84, 108, 140, 140, 162, 164, 164, 165, 176, 260, 260, 267, 267, 267, 339, 343, 358, 358, 611, 612]}, "dispersion_cm-1": {"(ζ, 0, 0)": {"ζ = 0": [0, 0, 0, 55, 57, 84, 84, 89, 105, 107, 136, 158, 159, 161, 209, 222, 238, 266, 361, 381, 478, 496, 540, 540], "ζ = 1/8*": [28, 29, 50, 65, 73, 84, 85, 87, 105, 108, 143, 156, 161, 176, 209, 230, 238, 260, 361, 388, 480, 488, 536, 544], "ζ = 1/4*": [44, 56, 67, 81, 81, 84, 90, 104, 113, 113, 152, 156, 163, 208, 209, 236, 248, 256, 365, 408, 450, 506, 522, 547], "ζ = 3/8*": [52, 68, 73, 74, 81, 93, 105, 111, 119, 132, 145, 161, 165, 204, 234, 240, 257, 264, 375, 420, 437, 499, 523, 544], "ζ = 1/2": [58, 66, 68, 73, 81, 100, 115, 118, 122, 130, 137, 163, 167, 201, 244, 244, 259, 270, 394, 396, 468, 471, 535, 536]}, "(ζ, ζ, 0)": {"ζ = 0": [0, 0, 0, 55, 57, 84, 84, 89, 105, 107, 136, 158, 159, 161, 209, 222, 238, 266, 361, 381, 478, 496, 540, 540], "ζ = 1/8*": [38, 45, 56, 66, 80, 82, 89, 91, 103, 120, 147, 160, 171, 177, 219, 232, 237, 257, 359, 378, 469, 508, 520, 556], "ζ = 1/4": [59, 67, 70, 75, 84, 90, 101, 102, 136, 142, 158, 164, 180, 215, 238, 241, 254, 258, 354, 369, 425, 461, 560, 581], "ζ = 3/8*": [62, 63, 65, 81, 86, 104, 118, 129, 158, 159, 160, 169, 177, 249, 252, 259, 263, 266, 346, 360, 381, 383, 598, 603], "ζ = 1/2": [61, 62, 62, 82, 84, 108, 140, 140, 162, 164, 164, 165, 176, 260, 260, 267, 267, 267, 339, 343, 358, 358, 611, 612]}, "(0, 0, ζ)": {"ζ = 0": [0, 0, 0, 55, 55, 84, 84, 89, 105, 105, 111, 158, 158, 185, 209, 209, 244, 278, 361, 381, 381, 540, 540, 590], "ζ = 1/8*": [10, 10, 22, 54, 54, 85, 85, 89, 105, 105, 109, 158, 158, 184, 209, 209, 244, 278, 361, 381, 381, 540, 540, 590], "ζ = 1/4*": [20, 20, 44, 50, 50, 86, 86, 89, 104, 105, 105, 158, 158, 183, 209, 209, 244, 278, 360, 381, 381, 540, 540, 590], "ζ = 3/8*": [29, 29, 45, 45, 63, 87, 87, 89, 94, 104, 104, 158, 158, 182, 209, 209, 244, 279, 360, 381, 381, 540, 540, 590], "ζ = 1/2": [35, 35, 41, 41, 76, 84, 88, 88, 89, 104, 104, 157, 157, 181, 209, 209, 244, 279, 360, 381, 381, 540, 540, 590]}}, "density_of_states": {"bin_width_cm-1": 40, "percent_of_modes": [1, 16, 18, 11, 10, 7, 13, 0, 2, 7, 3, 2, 2, 4, 4, 1]}, "mean_frequency_cm-1": 224, "mean_frequency_by_element_cm-1": {"Y": 177, "Cu": 92, "O": 442, "Se": 136, "S": 229}, "debye_temperature_of_the_mean_frequency_K": 429, "widest_gap_cm-1": 60, "branch_groups": [{"branches": 18, "range_cm-1": [0, 279], "kinetic_energy_percent": {"Cu": 33, "Y": 32, "Se": 17, "S": 16}}, {"branches": 6, "range_cm-1": [339, 612], "kinetic_energy_percent": {"O": 94}}], "zero_point_energy_meV_per_atom": 41.6, "vibrational_free_energy_meV_per_atom": {"50 K": 41, "100 K": 37, "200 K": 20, "298 K": -8, "600 K": -132, "1000 K": -355}, "vibrational_entropy_J_per_K_mol_atoms": {"50 K": 3.8, "100 K": 10.8, "200 K": 22.4, "298 K": 30.8, "600 K": 47.0, "1000 K": 59.5}, "isochoric_heat_capacity_J_per_K_mol_atoms": {"50 K": 7.0, "100 K": 13.5, "200 K": 19.6, "298 K": 22.0, "600 K": 24.1, "1000 K": 24.6}, "isochoric_specific_heat_at_298_K_J_per_g_K": 0.393, "mean_on_site_force_constant_N_per_m": {"Y": 202, "Cu": 39, "O": 196, "Se": 97, "S": 107}, "rms_displacement_along_one_axis_at_298_K_Å": {"Y": 0.075, "Cu": 0.141, "O": 0.079, "Se": 0.094, "S": 0.097}, "rms_displacement_along_one_axis_at_0_K_Å": {"Y": 0.037, "Cu": 0.058, "O": 0.053, "Se": 0.043, "S": 0.052}, "rms_displacement_by_axis_at_298_K_Å": {"Y": {"c": 0.08, "perpendicular to c": 0.073}, "Cu": {"c": 0.145, "perpendicular to c": 0.14}, "O": {"c": 0.091, "perpendicular to c": 0.072}, "Se": {"c": 0.09, "perpendicular to c": 0.095}, "S": {"c": 0.09, "perpendicular to c": 0.1}}}, "ground_state": {"method": "r²SCAN", "program": "dft", "energy_above_hull_meV_per_atom": 42, "magnetic_order": "none"}, "notes_on_the_results": {"notes": ["The zone's boundary is listed only where a wave doubles the cell. The softest mode there has 65% of its kinetic energy on Y, 14% on Se, 10% on Cu and 10% on O, and moves the atoms mostly perpendicular to c."]}, "run_times": {"this_property": ["r²SCAN single point, 13 runs (8 atoms, 256 k-points): 18 to 44 s each on 4 vCPUs (AMD EPYC), summing to 8.8 min.", "r²SCAN single point, 44 runs: from 13 s (16 atoms, 128 k-points) to 43 s (32 atoms, 64 k-points) on 16 vCPUs (AMD EPYC), summing to 17 min.", "r²SCAN DFPT permittivity and Born charges with their ground state (8 atoms, 128 k-points, further k-points of its own for the field's response): 72 s on 4 vCPUs (AMD EPYC).", "phonopy, phonon spectrum and thermal properties from given force constants (8 atoms): 2 s on 4 vCPUs (AMD EPYC).", "phonopy, phonon density of states from given force constants (8 atoms): 1 s on 4 vCPUs (AMD EPYC).", "phonopy, phonon dispersion from given force constants (8 atoms): 2 s on 4 vCPUs (AMD EPYC).", "Together these used 5.2 vCPU-hours."]}}